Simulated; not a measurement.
{"formula": "BiSbTe3", "space_group": "R3m", "property": "point defect", "of": {"defect": "Pb on Bi's site"}, "method": {"name": "r²SCAN+rVV10 supercell at one k-point, searched from several starting structures in PBEsol, corrected for its size, and set against HSE06's band edges", "program": "VASP 6.6.1, with our DFT code for the band edges and the permittivity, and pydefect 0.10.1 for the correction", "known_error": "Twenty-four acceptors' levels were 0.26 eV from measured ones on average, and mostly too deep; formation energies were 0.5 eV off for Schottky and Frenkel pairs, nearly all in halides, and a like calculation of neutral oxygen vacancies was 0.8 eV off."}, "notes": ["Spin–orbit coupling is left out, and could move a level in the 6p shell of Pb by half an eV or more, though hardly one in its 6s shell.", "Only the nearest neighbours are listed, so longer bonds may be left out.", "The remaining notes are on the crystal's structure and ground state.", "Without spin–orbit coupling, the gap in r²SCAN+rVV10 of a compound of Pb, Bi or Po can be far wider than the real one, as it is in PbTe and Bi₂Te₃.", "With spin–orbit coupling a gap in r²SCAN+rVV10 is usually too narrow, so it needn't be nearer the real one than the gap without."], "caution": "Some of these results are doubtful; see the notes after them.", "values": {"host_band_gap_eV": 0.64, "stable_charges": [0, -1], "transition_levels": [{"charges": "0/-1", "above_valence_band_eV": 0.0, "below_conduction_band_eV": 0.64, "kind": "shallow acceptor"}], "formation_energy_with_fermi_level_at_valence_band_top_eV": {"0": 0.32, "-1": 0.32}, "formation_energy_with_fermi_level_in_mid_gap_eV": -0.01, "growth_for_these_energies": {"favours_the_defect": "most", "chemical_potentials_from_elements_at_0_K_eV": {"Pb": -1.01, "Bi": -0.67}, "in_equilibrium_with": ["elemental Te", "solid BiSb₃Te₆ from the Materials Project", "solid PbBi₆Te₁₀ from the Materials Project"]}}, "structure": {"cell": {"a": 4.338, "c": 31.251}, "sites": [["Bi", "3a", 0, 0, 0], ["Sb", "3a", 0, 0, 0.2046], ["Te", "3a", 0, 0, 0.3893], ["Te", "3a", 0, 0, 0.6006], ["Te", "3a", 0, 0, 0.8181]], "relaxed_in": "r²SCAN+rVV10", "starting_structure": "a calculated one from the Materials Project"}, "ground_state": {"method": "r²SCAN+rVV10", "program": "our DFT code", "energy_above_hull_meV_per_atom": 2, "magnetic_order": "none"}, "notes_on_the_results": {"notes": ["Charges from +1 to −1 were calculated, in a supercell of 50 atoms whose images lie 11.5 Å apart. There, at one mean-value k-point, away from Γ, VASP relaxed six defect structures with PBEsol, and then, with r²SCAN+rVV10, the best at each charge that the defect held. A relaxation stops, often at its first step in the second functional, once it is predicted to gain under 4 meV more in the first or 8 meV in the second, and that gain is counted. One that runs out of steps may have up to 50 meV left. The size correction (after Kumagai and Oba) uses a static permittivity of 23 to 150 by axis, from our DFT code's perturbation theory with r²SCAN. That functional gives this crystal a direct gap of only 0.51 eV, so the permittivity is a rough one, from a coarse k-mesh that avoids the points of high symmetry.", "Aligned by the mean electrostatic potential, HSE06's valence-band top lies 0.14 eV below r²SCAN+rVV10's, and its conduction-band bottom 0.03 eV above r²SCAN+rVV10's, whose gap is 0.47 eV with the supercell's settings. Spin–orbit coupling is left out, and may narrow that gap by up to about 1 eV. Unless it is said below, a deep level stays put while those edges move, so its depth changes by that edge's shift.", "The level (0/−1) is shallow: no deeper state of its hole was found by a search that began in PBEsol, and a hydrogen-like model with a calculated band mass of 0.19 free-electron masses binds it by under 0.01 eV.", "At a charge of −1, it has 6 Te at 3.10 to 3.31 Å, where Bi had 6 Te at 3.05 to 3.25 Å.", "These energies put the crystal 2 meV per atom above its competing phases of other formulas, which is within the functional's error, so it is taken as level with them, which narrows the chemical potentials' range or fixes them.", "With the Fermi level less than 0.33 eV below the conduction-band bottom its energy is below zero, so it would form until it had pushed the Fermi level back."]}, "run_times": {"this_property": ["Our DFT code, r²SCAN single point, 2 runs (5 atoms): 9 s (64 k-points) and 10 s (338 k-points) on 4 vCPUs.", "Our DFT code, r²SCAN single point with band energies, 4 runs (5 atoms): from 8 s (144 k-points, bands at 14 k-points) to 15 s (144 k-points, bands at 88 k-points) on 4 vCPUs, summing to 39 s.", "Our DFT code, HSE06 single point with band energies (5 atoms, 100 k-points, bands at 9 k-points): 97 s on 16 vCPUs (AMD EPYC).", "Our DFT code, r²SCAN DFPT permittivity and Born charges with their ground state (5 atoms, 50 k-points): 2.5 min on 4 vCPUs (AMD EPYC).", "Our DFT code, r²SCAN DFPT Γ-point phonons with their ground state (5 atoms, 50 k-points): 6.8 min on 4 vCPUs (Intel Xeon 6975P-C).", "pydefect, finite-size charge corrections, 5 runs: 2 to 3 s each on 4 vCPUs (Intel Xeon), summing to 14 s.", "Its runs, timed or not, include those on the perfect crystal, and any on an element, but not those behind its hull of competing phases."]}}